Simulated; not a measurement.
{"material": "amorphous Ge₁₈Se₄₉Te₂₂S₁₁", "family": "selector and phase-change alloys", "design": {"base": "Se", "second": "S", "second_percent": 11, "third": "Te", "third_percent": 22, "fourth": "Ge", "fourth_percent": 18}, "nominal_atomic_percent": {"Ge": 18.0, "S": 11.0, "Se": 49.0, "Te": 22.0}, "method": "One cell of this glass, which learned potentials quenched from the melt and DFT then relaxed. One cell's values scatter about the glass's. The melts were cooled under a load, which was chosen to bring six trial glasses near their measured densities. So fast a quench leaves more disorder than a real glass has, and the composition may really crystallise or unmix. VASP then calculated the cells in r²SCAN+rVV10 at one k-point, without spin. A cell counts as relaxed if no force is over 0.15 eV/Å. A learned potential proposes how the ions follow a strain or a field, and directions in which it slides are pinned. That can leave one cell's modulus a fifth too high. The moduli are Voigt's averages, an upper bound. Neighbours are counted within 0.4 Å of the sum of their covalent radii but not across four-membered rings, and their means are over the atoms. The mean bond length averages each kind of bond's median. The formation energy is from the elements' crystals and molecules, whose runs had their own cutoff and k-meshes, with no correction. The electrons' responses are plain r²SCAN's. The spectrum is of independent electrons on a finer mesh, with the empty bands raised by HSE06's shift. Tauc's line is fitted where α is 100,000 to 400,000 per cm. The index is at 1550 nm, from that spectrum alone. The index leaves out the defects' absorption, below the Tauc gap or under 0.25 eV in r²SCAN. A nearly gapless cell's index can be a fifth from the others'.", "check_against_measurements": {"summary": "Against measurements on chalcogenide films and glasses, this method's mean error, and its root-mean-square error in a change, were: density 3% low and 4% (32 cases, and 1 with no value); Young's modulus 14% low and 20% (32 cases); index 7% high and 11% (18 cases); dielectric constant κ 4% high and 24% (8 cases, and 2 with no value); Tauc gap 22% low and 29% (27 cases). Over amorphous materials of all sorts, they were 1% high and 2% for 50 bond lengths, and 1% high and 13% for 53 coordination numbers. Between like materials the Tauc gap did no better than predicting no change. There were too few cases to judge dielectric constant κ. No formation energy or thermal conductivity was compared.", "properties": {"density": {"bar": "met", "least_change_taken_as_resolved": "10%"}, "Young's modulus": {"bar": "missed, with an error in a change of 20%, against a bar of 13% and 44% for predicting no change", "least_change_taken_as_resolved": "22%"}, "refractive index": {"bar": "missed, with an error in a change of 11%, against a bar of 3.5% and 22% for predicting no change", "least_change_taken_as_resolved": "13%"}, "mean bond length": {"bar": "missed, with an error in a change of 2.7% among films, against a bar of 2% and 22% for predicting no change", "least_change_taken_as_resolved": "4%"}, "mean coordination number": {"bar": "missed, with an error in a change of 13% (15% among films), against a bar of 10% and 69% for predicting no change", "least_change_taken_as_resolved": "17%"}}, "failed": {"Tauc gap, between like materials": "an error in a change of 29%, against a bar of 9% and 24% for predicting no change"}}, "atoms_in_the_cell": {"Ge": 18, "S": 11, "Se": 49, "Te": 22}, "density_g_per_cm3": 4.368, "youngs_modulus_gpa": 13.606, "mean_coordination": 2.36, "mean_bond_length_angstrom": 2.421, "formation_energy_ev_per_atom": -0.088, "bulk_modulus_gpa": 11.061, "shear_modulus_gpa": 5.253, "failures": [], "structure_from_the_learned_potential": {"cubic_cell_side_angstrom": 14.645, "positions_angstrom": {"Ge": [[4.859, 12.698, 4.579], [2.119, 3.797, 7.46], [14.351, 8.928, 9.654], [6.652, 10.653, 3.068], [13.183, 13.079, 4.143], [14.305, 5.371, 9.262], [13.907, 10.312, 6.463], [10.982, 5.057, 10.709], [10.592, 0.671, 5.666], [3.047, 10.311, 13.671], [7.769, 7.884, 1.004], [2.739, 8.674, 11.222], [1.595, 11.86, 5.641], [8.326, 0.834, 2.547], [8.18, 11.063, 14.248], [5.804, 1.104, 9.603], [9.809, 3.658, 3.96], [5.089, 3.564, 6.994]], "S": [[1.236, 9.278, 12.793], [1.447, 2.1, 2.816], [14.128, 6.992, 10.808], [6.317, 5.252, 6.131], [0.198, 12.129, 7.373], [3.625, 0.549, 9.482], [12.636, 14.025, 9.428], [3.893, 4.103, 8.798], [6.922, 9.217, 14.027], [3.572, 12.499, 6.399], [9.449, 14.226, 4.065]], "Se": [[10.381, 7.352, 11.072], [9.685, 14.075, 7.491], [9.493, 10.234, 7.166], [10.723, 0.511, 9.32], [0.602, 2.227, 8.401], [2.047, 8.986, 2.254], [7.04, 13.685, 9.726], [9.072, 3.659, 10.373], [5.303, 7.77, 8.727], [4.856, 0.321, 3.918], [9.85, 1.002, 0.741], [2.767, 12.616, 14.197], [3.621, 13.071, 10.226], [13.966, 0.731, 12.262], [1.972, 9.157, 9.043], [0.84, 5.802, 7.232], [3.258, 3.088, 5.524], [6.609, 1.827, 7.466], [8.577, 8.331, 6.247], [8.571, 11.501, 1.91], [12.223, 4.328, 12.631], [0.888, 13.04, 3.699], [13.36, 10.612, 11.045], [6.897, 12.916, 13.447], [6.078, 2.618, 11.392], [12.952, 0.391, 5.447], [4.486, 10.176, 11.786], [9.485, 5.989, 3.874], [8.414, 10.302, 9.292], [10.174, 10.586, 13.065], [11.732, 3.003, 2.728], [10.158, 2.938, 6.203], [0.735, 3.54, 10.355], [12.132, 4.703, 8.659], [8.661, 2.497, 13.969], [3.772, 8.763, 0.689], [7.653, 2.937, 3.297], [14.632, 0.97, 1.644], [7.752, 5.394, 9.417], [4.358, 11.317, 2.704], [12.159, 11.108, 5.075], [10.119, 7.911, 0.68], [13.007, 8.548, 7.733], [6.943, 11.731, 5.159], [1.199, 9.533, 5.32], [11.943, 13.275, 2.134], [6.75, 8.3, 3.103], [7.047, 5.663, 0.703], [3.496, 6.429, 11.451]], "Te": [[0.041, 7.508, 1.394], [3.276, 5.133, 0.681], [6.108, 14.349, 1.769], [0.722, 1.949, 13.984], [1.724, 13.028, 11.897], [5.994, 10.237, 8.617], [9.423, 4.869, 14.609], [11.057, 9.321, 2.658], [11.638, 1.858, 12.555], [12.85, 7.401, 3.462], [11.83, 11.716, 9.326], [11.609, 12.711, 13.13], [4.752, 7.052, 6.331], [3.91, 1.762, 12.622], [13.495, 12.151, 0.38], [10.455, 6.555, 6.154], [13.292, 4.068, 4.501], [0.732, 4.485, 2.603], [7.865, 6.996, 11.361], [8.506, 14.001, 11.739], [4.588, 2.585, 0.45], [1.793, 5.478, 13.076]]}}, "structure_relaxed_by_dft": {"cubic_cell_side_angstrom": 14.689, "positions_angstrom": {"Ge": [[4.908, 12.919, 4.68], [2.063, 3.68, 7.533], [14.47, 8.987, 9.606], [6.764, 10.778, 3.329], [13.238, 13.155, 4.193], [14.392, 5.403, 9.342], [14.04, 10.333, 6.397], [11.058, 5.129, 10.801], [10.536, 0.632, 5.728], [3.327, 10.345, 13.533], [7.77, 7.942, 1.256], [2.923, 8.67, 11.08], [1.634, 12.037, 5.721], [8.333, 0.819, 2.583], [8.221, 11.112, 14.503], [5.706, 0.88, 9.671], [9.826, 3.602, 4.023], [5.044, 3.257, 7.067]], "S": [[1.487, 9.338, 12.68], [1.476, 2.29, 2.652], [14.242, 7.093, 10.828], [6.355, 4.934, 6.289], [0.166, 12.158, 7.42], [3.466, 0.575, 9.475], [12.598, 13.978, 9.379], [3.863, 3.856, 8.873], [6.843, 9.33, 14.409], [3.569, 12.802, 6.492], [9.525, 14.236, 4.041]], "Se": [[10.567, 7.452, 11.098], [9.581, 14.052, 7.51], [9.381, 9.912, 6.765], [10.688, 0.399, 9.344], [0.471, 2.217, 8.541], [1.558, 9.746, 1.546], [6.807, 13.45, 9.944], [9.074, 3.821, 10.549], [5.322, 7.672, 8.722], [4.774, 0.437, 3.832], [9.856, 1.105, 0.779], [3.043, 12.651, 14.043], [3.139, 13.111, 9.915], [13.975, 0.752, 12.241], [2.045, 9.251, 8.956], [0.894, 5.771, 7.308], [3.178, 2.892, 5.596], [6.562, 1.502, 7.523], [9.102, 7.585, 7.306], [8.663, 11.615, 2.098], [12.225, 4.334, 12.744], [0.907, 13.271, 3.803], [13.396, 10.615, 11.016], [7.039, 13.026, 13.682], [6.097, 2.476, 11.352], [12.901, 0.308, 5.629], [4.749, 10.094, 11.64], [9.648, 5.938, 3.846], [8.166, 10.509, 8.665], [10.192, 10.582, 13.289], [11.742, 2.812, 2.862], [10.19, 2.914, 6.296], [0.757, 3.567, 10.455], [12.211, 4.71, 8.764], [8.614, 2.554, 14.066], [3.685, 9.055, 0.821], [7.645, 2.88, 3.444], [0.095, 1.027, 1.526], [7.726, 5.549, 9.638], [4.45, 11.345, 2.959], [12.265, 11.115, 5.02], [10.081, 7.942, 0.721], [13.142, 8.566, 7.68], [7.027, 12.045, 5.34], [1.345, 9.717, 5.257], [12.052, 13.454, 2.159], [7.056, 8.43, 3.483], [6.932, 5.775, 0.809], [3.506, 6.362, 11.232]], "Te": [[14.607, 7.934, 0.762], [3.365, 5.344, 0.588], [6.101, 14.457, 1.737], [0.694, 2.056, 13.884], [1.662, 13.085, 11.952], [5.738, 10.107, 8.059], [9.327, 4.877, 0.185], [11.129, 9.351, 2.637], [11.643, 1.87, 12.602], [13.176, 7.551, 3.04], [11.809, 11.654, 9.319], [11.573, 12.731, 13.201], [4.793, 6.721, 6.396], [3.857, 1.87, 12.627], [13.508, 12.266, 0.372], [10.892, 6.423, 6.005], [13.293, 3.899, 4.666], [0.508, 4.522, 2.783], [8.055, 7.215, 11.517], [8.491, 13.92, 11.753], [4.609, 2.766, 0.362], [1.897, 5.583, 13.045]]}}, "run_times": ["melt and quench on a learned NEP in LAMMPS, and an anneal on PET-MAD-S 1.6, 6 runs (100 atoms): 700 to 916 s each on 4 vCPUs (AMD EPYC, Intel Xeon).", "r²SCAN+rVV10 relaxation in VASP, 6 runs (100 atoms): 911 to 3,600 s each on 16 vCPUs (AMD EPYC, Intel Xeon).", "r²SCAN response to a field in VASP, 3 runs (100 atoms): 2,298 to 3,176 s each on 16 vCPUs (AMD EPYC, Intel Xeon).", "r²SCAN+rVV10 force constants in VASP, 3 runs (100 atoms): 703 to 890 s each on 16 vCPUs (AMD EPYC, Intel Xeon).", "r²SCAN+rVV10 elastic constants in VASP, 6 runs (100 atoms): 1,011 to 1,523 s each on 16 vCPUs (AMD EPYC, Intel Xeon).", "HSE06 levels in VASP, 4 runs (100 atoms): 265 to 299 s each on 16 vCPUs (AMD EPYC).", "r²SCAN optical spectrum in VASP, 4 runs (100 atoms): 673 to 1,048 s each on 16 vCPUs (AMD EPYC, Intel Xeon).", "r²SCAN response to a field in VASP, with no result: 131 s on 16 vCPUs (AMD EPYC)."]}